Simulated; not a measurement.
{"conductor": "NiSi (MnP type)", "space_group": "Pnma (62)", "shape": "a free-standing (001) film with both faces ending in Si that, as cut, lies 0.59 Å above the next layer, of Ni", "atoms_in_the_bare_cut's_repeat": "Ni6Si6", "cover_on_the_upper_face": "H", "nominal_thickness_nm_at_r²SCAN's_lattice": 0.84, "series": ["The (001) films of NiSi (MnP type) with both faces ending in Si that, as cut, lies 0.59 Å above the next layer, of Ni, with H on the upper face", "Covers on the 0.84 nm (001) film of NiSi (MnP type) with both faces ending in Si that, as cut, lies 0.59 Å above the next layer, of Ni"], "about": "The ballistic conductance counts the channels that are open along the current, with the atoms at rest. It's the most that this perfect periodic structure could pass, with ideal contacts, and isn't a resistivity: a real line conducts far less once it's longer than a mean free path, and roughness can scatter its surface's states most.", "method": "Plane-wave PAW DFT in VASP, in r²SCAN, PBEsol and RPBE, at 450 eV, with the datasets H, Si and Ni, about 13 Å of vacuum and no dipole correction. The structure is r²SCAN's, and in PBEsol and RPBE it's scaled evenly to that method's own bulk volume, without being relaxed again. The self-consistent run, which gives the work function, has a Gaussian smearing of 0.06 eV, and k-points that span 60 Å or more. In its fixed potential we took the bands and their slopes at 998 k-points in r²SCAN, on a mesh that is 3 times as fine near the Fermi level. Our own script then continued each level linearly across its cell of that mesh, found the chemical potential at 300 K, and averaged the number of open channels over the electrons' energies. The bulk's values are calculated likewise, along the same direction. The nominal thickness is that of a layer that holds the conductor's atoms at the bulk's mean volume for an atom. The adsorption energy is over the bare film and half of a molecule of H2, at 0 K and with no zero-point energy, so a negative one binds. 1 fΩ m² is 10⁻¹⁵ Ω m², and one quantum is 77.5 µS.", "structure_found_by": "It's a flat cut through the crystal. It keeps r²SCAN's bulk lattice along its plane, in the shortest repeat. PBEsol relaxed all its atoms, both as cut and from a shaken start with no symmetry. The shaken one ended no lower, to within 5 meV, so r²SCAN then relaxed the other. Longer repeats and other packings weren't searched, so it needn't be the lowest form, and a real film might reconstruct or break up. One H atom in each repeat was then set on the upper face at 6 places in turn, and the whole film was shaken and relaxed in PBEsol. Those ended up to 0.55 eV apart, and r²SCAN relaxed the lowest, in any symmetry that it nearly had and that cost it no energy. It did the same for the next that was over 0.02 eV higher, and this is the lower of the two. Other coverages, other orders and starts beneath the face weren't tried. The cover has one atom in each repeat of the bare film, or 5.9 per nm². It's perfectly ordered, so it changes the bands but scatters nothing. Its atoms lie 3.3 Å apart, in rows that are 5.1 Å apart and run at 0° to [010] and 90° to [100]. r²SCAN's relaxation has 0.1 eV of smearing, and k-points that span 40 Å or more. With those it also tried a start with parallel moments and one with mixed signs. No moment of 0.1 μB stayed that lowers the cell by 3 meV, so the final runs start with no spin. r²SCAN was also searched again with its final run's settings, from parallel and mixed moments, and the lowest settled state is taken if it's over 3 meV lower, in that method alone and with no further relaxation. The bare film, with which it's compared, is magnetic in r²SCAN.", "tests": "Our sums gave free electrons' exact conductance within 1% in one, two and three dimensions, but they can miscount at a node or a small gap, usually upwards, unless the mesh there is very fine. Several metals' bulk conductances are within about 1% of those that a second code, our DFT code, gave by another method, and CoSi's and CuAl2's within 3%. A finer mesh moved most tested bulks' by at most about 1%. In seven films, of Cu, Ru, Mo, NiAl, MoP, CoSi and NbAs, a cutoff of 600 eV, 5 Å more vacuum, denser k-points or a finer mesh for the bands moved r²SCAN's conductance by at most 1.1%, its excess energy by 0.4% and its work function by 0.03 eV (0.7%). ", "lab_check": "The conductance hasn't been checked against measurements. The work functions missed our check, on 24 clean faces of ten elements, in films of 1.5 nm or more, against Derry, Kern and Worth's recommended values (as arXiv:1902.07811 quotes them). On average r²SCAN's were 0.28 eV (5.9%) off, PBEsol's 0.20 eV (4.2%) and RPBE's 0.41 eV (8.7%), mostly too low, where our mark was 5%. Their changes between faces were 38 to 43% off, against a mark of 35%, though about 89% had the right sign.", "doubts": ["Some of these results are doubtful; see the notes after them."], "results": {"r²SCAN": {"ballistic_conductance_along": {"[010]": {"in_quanta_of_2e2_over_h_per_nm_of_width": 5.14, "per_area_of_the_cross_section_per_fOhm_m2": 0.477, "the_bulk's_per_fOhm_m2": 0.566, "over_the_bulk's": 0.841, "over_the_bare_film's": 0.811, "quanta_with_the_chemical_potential_shifted_by_eV": {"-0.2": 5.91, "-0.1": 6.07, "+0.1": 5.45, "+0.2": 5.33}, "conductivity_over_the_bulk's_if_all_states_had_one_lifetime": 0.606}, "[100]": {"in_quanta_of_2e2_over_h_per_nm_of_width": 3.81, "per_area_of_the_cross_section_per_fOhm_m2": 0.353, "the_bulk's_per_fOhm_m2": 0.647, "over_the_bulk's": 0.546, "over_the_bare_film's": 0.848, "quanta_with_the_chemical_potential_shifted_by_eV": {"-0.2": 3.91, "-0.1": 4.48, "+0.1": 3.29, "+0.2": 3.06}, "conductivity_over_the_bulk's_if_all_states_had_one_lifetime": 0.232}}, "density_of_states_at_the_chemical_potential_per_eV_and_atom_of_the_conductor": 0.372, "the_bulk's_density_of_states": 0.248, "mean_of_the_two_faces'_work_functions_eV": 4.7, "adsorption_energy_eV_per_atom": -0.56}, "PBEsol": {"lengths_scaled_by": 0.9976, "ballistic_conductance_along": {"[010]": {"in_quanta_of_2e2_over_h_per_nm_of_width": 5.46, "per_area_of_the_cross_section_per_fOhm_m2": 0.507, "the_bulk's_per_fOhm_m2": 0.577, "over_the_bulk's": 0.878, "over_the_bare_film's": 0.795, "quanta_with_the_chemical_potential_shifted_by_eV": {"-0.2": 5.92, "-0.1": 6.3, "+0.1": 5.74, "+0.2": 5.56}, "conductivity_over_the_bulk's_if_all_states_had_one_lifetime": 0.612}, "[100]": {"in_quanta_of_2e2_over_h_per_nm_of_width": 3.9, "per_area_of_the_cross_section_per_fOhm_m2": 0.362, "the_bulk's_per_fOhm_m2": 0.654, "over_the_bulk's": 0.554, "over_the_bare_film's": 0.741, "quanta_with_the_chemical_potential_shifted_by_eV": {"-0.2": 3.92, "-0.1": 4.49, "+0.1": 3.3, "+0.2": 3.33}, "conductivity_over_the_bulk's_if_all_states_had_one_lifetime": 0.231}}, "density_of_states_at_the_chemical_potential_per_eV_and_atom_of_the_conductor": 0.412, "the_bulk's_density_of_states": 0.258, "mean_of_the_two_faces'_work_functions_eV": 4.68, "adsorption_energy_eV_per_atom": -0.5}, "RPBE": {"lengths_scaled_by": 1.0158, "ballistic_conductance_along": {"[010]": {"in_quanta_of_2e2_over_h_per_nm_of_width": 5.74, "per_area_of_the_cross_section_per_fOhm_m2": 0.524, "the_bulk's_per_fOhm_m2": 0.563, "over_the_bulk's": 0.931, "over_the_bare_film's": 0.825, "quanta_with_the_chemical_potential_shifted_by_eV": {"-0.2": 5.73, "-0.1": 6.22, "+0.1": 5.75, "+0.2": 5.51}, "conductivity_over_the_bulk's_if_all_states_had_one_lifetime": 0.652}, "[100]": {"in_quanta_of_2e2_over_h_per_nm_of_width": 3.94, "per_area_of_the_cross_section_per_fOhm_m2": 0.36, "the_bulk's_per_fOhm_m2": 0.637, "over_the_bulk's": 0.565, "over_the_bare_film's": 0.731, "quanta_with_the_chemical_potential_shifted_by_eV": {"-0.2": 3.76, "-0.1": 4.44, "+0.1": 3.21, "+0.2": 3.37}, "conductivity_over_the_bulk's_if_all_states_had_one_lifetime": 0.232}}, "density_of_states_at_the_chemical_potential_per_eV_and_atom_of_the_conductor": 0.468, "the_bulk's_density_of_states": 0.276, "mean_of_the_two_faces'_work_functions_eV": 4.55, "adsorption_energy_eV_per_atom": -0.4}}, "agreement_on_the_conductance_per_area": {"[010]": {"range_across_methods_as_percent_of_their_mean": 10, "it_is": "below the bulk's in every method"}, "[100]": {"range_across_methods_as_percent_of_their_mean": 3, "it_is": "below the bulk's in every method"}}, "inside_the_film": {"about": "In r²SCAN. The shares of the conductance along [010] weigh each state by its projections on the atoms' spheres, which favour d orbitals.", "layers": 12, "spacings_of_the_top_layers_in_the_bulk_and_here_A": [[0.588, 0.705], [0.681, 0.619], [0.588, 0.44]], "the_cover": {"atoms_per_nm2": 5.9, "height_over_the_conductor's_highest_atom_A": 1.43, "bonds_within_1.25_times_its_shortest_A": {"Si": [1.5]}, "percent_of_the_conductance": 0.5}, "percent_of_the_conductance_by_layer_from_the_top": [["Si", 4.3], ["Ni", 16.9], ["Ni", 9.8], ["Si", 3.1], ["Si", 3.2], ["Ni", 12.7], ["Ni", 11.4], ["Si", 3.3], ["Si", 2.9], ["Ni", 11.2], ["Ni", 15.4], ["Si", 5.4]]}, "structure_in_r²SCAN": {"repeat_A": [[3.3378, 0.0, 0.0], [0.0, 5.1166, 0.0]], "currents'_directions": {"[010]": [1.0, 0.0, 0.0], "[100]": [0.0, -1.0, 0.0]}, "atoms_A": [["Si", 2.477, -1.598, 7.63], ["Ni", 4.146, -0.123, 8.055], ["Ni", 4.146, -2.632, 8.687], ["Si", 2.477, -4.211, 9.215], ["Si", 4.146, -0.954, 10.211], ["Ni", 2.477, -2.543, 10.782], ["Ni", 2.477, 0.018, 11.432], ["Si", 4.146, -3.499, 12.017], ["Si", 2.477, -1.608, 13.08], ["Ni", 4.146, -0.052, 13.52], ["Ni", 4.146, -2.723, 14.139], ["Si", 2.477, -4.295, 14.844], ["H", 2.477, 0.395, 16.278]]}, "notes_on_the_results": {"doubts": ["Of the bare film. It has moments in r²SCAN, unlike the bulk in these runs. r²SCAN tends to overestimate a metal's moments, so they may be too large or spurious.", "Of the bare film. Only r²SCAN's values are of a state with spin, as the other methods' final runs have none, which is part of their spread.", "Of the bare film. ", "Of the bare film. In r²SCAN two starts ended in different states of the spins. "]}, "run_times": ["r²SCAN relaxation of a bulk crystal, in VASP, 2 runs (8 atoms): 88 to 351 s each on 16 vCPUs (AMD EPYC).", "r²SCAN bands of a bulk crystal, in VASP (8 atoms): 718 s on 32 vCPUs (AMD EPYC).", "PBEsol relaxation of a bulk crystal, in VASP, which ended unfinished (8 atoms): 273 s on 16 vCPUs (AMD EPYC).", "PBEsol relaxation of a bulk crystal, in VASP (8 atoms): 122 s on 16 vCPUs (AMD EPYC).", "PBEsol bands of a bulk crystal, in VASP (8 atoms): 364 s on 32 vCPUs (AMD EPYC).", "RPBE relaxation of a bulk crystal, in VASP, which ended unfinished (8 atoms): 314 s on 16 vCPUs (AMD EPYC).", "RPBE relaxation of a bulk crystal, in VASP (8 atoms): 87 s on 16 vCPUs (AMD EPYC).", "RPBE bands of a bulk crystal, in VASP (8 atoms): 421 s on 32 vCPUs (AMD EPYC).", "PBEsol relaxation of a film, in VASP, 10 runs (12 to 13 atoms): 39 to 1,112 s each on 16 vCPUs (AMD EPYC, Intel Xeon).", "r²SCAN relaxation of a film, in VASP, 3 runs (12 to 13 atoms): 463 to 720 s each on 16 vCPUs (AMD EPYC).", "r²SCAN single point of a film, in VASP, 11 runs (12 to 13 atoms): 201 to 1,658 s each on 16 vCPUs (AMD EPYC, Intel Xeon).", "r²SCAN bands of a film, in VASP, 3 runs (12 to 13 atoms): 3,971 to 15,839 s each on 16 vCPUs (AMD EPYC, Intel Xeon).", "r²SCAN single point of a bulk crystal, in VASP (8 atoms): 356 s on 16 vCPUs (Intel Xeon).", "PBEsol bands of a film, in VASP, 2 runs (12 to 13 atoms): 2,452 to 3,073 s each on 16 vCPUs (AMD EPYC).", "PBEsol single point of a bulk crystal, in VASP (8 atoms): 287 s on 16 vCPUs (Intel Xeon).", "RPBE bands of a film, in VASP, 2 runs (12 to 13 atoms): 2,523 to 3,213 s each on 16 vCPUs (Intel Xeon).", "RPBE single point of a bulk crystal, in VASP (8 atoms): 151 s on 16 vCPUs (AMD EPYC).", "PBEsol relaxation of a film, in VASP, which ended unfinished (13 atoms): 1,040 s on 16 vCPUs (AMD EPYC).", "r²SCAN relaxation of a molecule, in VASP, 2 runs (2 atoms): 26 to 31 s each on 16 vCPUs (AMD EPYC).", "r²SCAN single point of a molecule, in VASP (2 atoms): 12 s on 16 vCPUs (AMD EPYC).", "PBEsol single point of a film, in VASP (12 atoms): 181 s on 16 vCPUs (Intel Xeon).", "PBEsol relaxation of a molecule, in VASP, 2 runs (2 atoms): 6 to 11 s each on 16 vCPUs (AMD EPYC, Intel Xeon).", "PBEsol single point of a molecule, in VASP (2 atoms): 7 s on 16 vCPUs (AMD EPYC).", "RPBE single point of a film, in VASP (12 atoms): 103 s on 16 vCPUs (AMD EPYC).", "RPBE relaxation of a molecule, in VASP, 2 runs (2 atoms): 6 to 25 s each on 16 vCPUs (AMD EPYC).", "RPBE single point of a molecule, in VASP (2 atoms): 8 s on 16 vCPUs (AMD EPYC)."]}